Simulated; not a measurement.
{"formula": "NaLaScNbO6", "space_group": "C2/m", "property": "spin–orbit splittings at the band edges", "method": {"name": "r²SCAN with spin–orbit coupling", "program": "dft", "known_error": "In our tests on 11 semiconductors with no atom heavier than tellurium, r²SCAN's split-off energies were typically 5% under the measured ones (in Carrier and Wei, arXiv:cond-mat/0403409), while its gaps are usually too narrow, and its spin splittings have had only one test against measurement (Sakano et al., arXiv:1205.3005)."}, "notes": ["The bands, and so the gap, were made self-consistent with spin–orbit coupling, with no atom moved.", "The crystal has an inversion, which with time reversal keeps every level twofold, so no band's spins are split.", "Coordinates of k are in the reciprocal axes of the conventional cell.", "The remaining notes are on the crystal's structure and ground state.", "In a wide-gap oxide of Ti, V, Nb, Ta, Mo or W, the gap in r²SCAN is typically 0 to 15% below the measured edge of absorption, by our tests."], "values": {"r²SCAN_gap_without_the_coupling_eV": 3.57, "r²SCAN_gap_with_the_coupling_eV": 3.57, "valence_top_at": "near k = (0, 0.79, 0)", "conduction_bottom_at": "zone-boundary point k = (0, 0, 0.5)", "valence_spin_splitting_meV": 0, "valence_spin_splitting_coefficient_α_eV_Å": 0, "conduction_spin_splitting_meV": 0, "conduction_spin_splitting_coefficient_α_eV_Å": 0}, "structure": {"cell": {"a": 7.925, "b": 8.019, "c": 8.026, "beta": 90.11}, "sites": [["Na", "4g", 0, 0.247, 0], ["La", "4h", 0, 0.2455, 0.5], ["Sc", "4i", 0.2517, 0, 0.7553], ["Nb", "4i", 0.2491, 0, 0.2351], ["O", "4i", 0.008, 0, 0.2022], ["O", "4i", 0.1885, 0, 0.4984], ["O", "4i", 0.3086, 0, 0.0083], ["O", "4i", 0.4939, 0, 0.3163], ["O", "8j", 0.2515, 0.2431, 0.2758]], "relaxed_in": "r²SCAN", "starting_structure": "a calculated one from the Materials Project"}, "ground_state": {"method": "r²SCAN", "program": "dft", "energy_above_hull_meV_per_atom": 0, "magnetic_order": "none"}, "notes_on_the_results": {"notes": ["Without the coupling, neither edge is a threefold level that lies clear of the other bands, so no split-off energy is given."]}, "run_times": {"this_property": ["r²SCAN+SOC single point with band energies (20 atoms, 32 k-points, with a search for the band edges over many further k-points): 32 s on 16 vCPUs (Intel Xeon)."]}}